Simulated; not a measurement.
{"material": "amorphous SiO₂/largely crystalline HfO₂ with an oxide layer of 50% Tm and 50% Y", "family": "dipole layers between amorphous silica and largely crystalline hafnia", "design": {"dopant": "Y", "codopant": "Tm", "share": 50}, "added_cations_1e14_per_cm2": {"Tm": 3.63, "Y": 3.63}, "method": "Learned potentials made this structure. NEP89 quenched the two films, and PET-MAD relaxed them, and then, with every mass set to 25 u, melted the middle of the stack at 5000 K, held it at 3200 K for 4.5 ps, cooled it to 1400 K in 9 ps and then to 100 K, and relaxed it. r²SCAN in our DFT code at 500 eV (PAW, Γ point, dipole correction) then relaxed it for up to 12 steps, towards 0.12 eV/Å. Atoms tagged 0 stayed where the potentials put them, and those tagged 2 moved as one body. The undoped stacks' and crystalline oxides' values were calculated beforehand in our DFT code, with the same PAW files. A threshold shift is the vacuum step of a blank, which is the same stack with a layer of HfO₂, less this stack's. The learned potential is poor for open 4f shells, so it melted Lu in place of Tm, and only the DFT relaxation tells the two apart. There Tm is trivalent, with its 4f electrons held in the core, so their levels are left out of the gap.", "check_against_measurements": "This method missed its check: for six elements, differences between mean shifts were 0.32 V off, where 0.25 was allowed and predicting no change gives 0.44. That supports a large change's direction, and not its size. The other quantities are unchecked. No measured shift was compared for Tm. Measured with Y alone, in other stacks: −0.14 V for 0.1 nm of its oxide, and −0.22 V for 0.7 nm (Zheng et al., IEEE Transactions on Electron Devices, 2022).", "limits": "There is no silicon channel, gate metal or fixed charge, and the layer was put at the interface by hand. The potentials have no explicit long-range electrostatics. PET-MAD's energies favour large dipoles more than r²SCAN's do, so it probably exaggerates differences between layers. The slab's free faces can set its gap. The melt's height is fixed by an assumed volume for each oxide, which the added thickness mostly repeats.", "note": "This is one small glass. Its step scatters from glass to glass by 0.6 to 1.2 V, depending on the layer, so only the mean of many is a prediction. A state's shares are as our DFT code divides it among the atoms, and another division would give other shares.", "caution": "Some of these results are doubtful; see the notes after them.", "zero_of_the_shifts": "The blank only adds HfO₂ to HfO₂, which should shift nothing, yet its vacuum step lies 0.26 ± 0.05 V from that of the stack with no layer, for an unknown cause. So the zero of these shifts is unsure by about that much, and those from the blank were mostly more negative than the measured ones.", "threshold_shift_of_all_cells_V": {"mean": -0.305, "standard_error": 0.077, "cells": 127, "mean_from_the_stack_with_no_layer": -0.043}, "r2SCAN": {"vacuum_step_hafnia_less_silica_eV": -1.844, "slab_gap_eV": 3.864, "highest_filled_state_shares": {"O": 0.95, "Si": 0.02, "Hf": 0.0, "Tm": 0.02, "Y": 0.01}, "lowest_empty_state_shares": {"O": 0.4, "Si": 0.0, "Hf": 0.59, "Tm": 0.0, "Y": 0.0}, "threshold_shift_V": 0.142, "largest_force_left_eV_per_angstrom": 0.294, "dopants": {"Tm": {"effective_coordination_number": 4.8, "oxygen_bond_angstrom": 2.182, "share_of_its_oxygens_on_Si": 0.47, "share_of_its_oxygens_on_Hf": 0.41}, "Y": {"effective_coordination_number": 4.64, "oxygen_bond_angstrom": 2.219, "share_of_its_oxygens_on_Si": 0.43, "share_of_its_oxygens_on_Hf": 0.36}}, "Si_O_Si_bridges": 42, "oxygens_on_one_Si": 12, "O_O_bonds": 0}, "structure_from_the_learned_potentials": {"cell_angstrom": [10.5, 10.5, 29.0], "elements": "O O O O O Si Si Si Si O Si Si O O O O O O O O Si Si O O Si Si O O O O Si O O Si Si O O Si O O Si Si Si Si O Si O O O O O O Si Si O O O Si O O O O O Si O O O O O Si O O Hf O Hf Hf Hf Hf O O O O O O O O O O O Hf O O O O O O O O O O O O O O Hf Hf Hf O O O O O Hf Hf Hf O O O O O Hf Hf Hf Hf Hf Hf O Hf O Hf Hf O O O O O Hf Hf O O Hf O O O O O Tm O Tm O Y O Tm O Y O O O O Tm O Y Y O", "tags": "01101001111001001110010101100011110000111111101110000111000000000011100122111121112121122122212112121221121221212121121212212222112211112122211211111111111111111111", "positions_angstrom": [[1.5, 6.109, 8.523], [8.626, 1.426, 12.13], [0.973, 8.447, 9.637], [9.453, 1.032, 5.196], [0.449, 5.699, 12.102], [4.208, 8.184, 6.201], [9.647, 2.476, 5.991], [1.446, 4.544, 12.751], [9.692, 6.674, 11.654], [3.84, 9.158, 10.892], [6.974, 3.996, 9.336], [3.072, 6.487, 8.39], [7.533, 4.379, 7.893], [0.228, 0.767, 14.235], [8.498, 3.562, 5.578], [2.8, 2.696, 7.515], [2.059, 1.506, 9.718], [1.928, 0.774, 12.129], [6.106, 7.691, 11.182], [9.347, 2.106, 7.554], [7.524, 4.675, 6.306], [1.738, 0.399, 13.807], [7.769, 8.031, 7.635], [1.943, 3.424, 11.614], [6.704, 9.218, 7.665], [0.298, 7.19, 8.901], [9.951, 8.107, 12.404], [3.265, 4.152, 5.431], [8.193, 6.123, 5.922], [9.105, 8.671, 5.395], [2.536, 1.996, 11.196], [7.75, 4.127, 14.931], [9.082, 0.666, 9.716], [4.37, 5.733, 13.637], [9.963, 10.041, 5.708], [0.976, 9.902, 5.188], [5.645, 8.907, 6.48], [2.952, 1.328, 8.38], [4.162, 1.925, 11.081], [2.846, 5.249, 13.228], [6.61, 6.175, 11.49], [4.887, 8.192, 10.158], [8.106, 1.6, 10.634], [6.156, 3.633, 14.861], [0.54, 3.788, 13.828], [2.338, 2.895, 5.959], [9.712, 6.623, 10.008], [3.954, 6.863, 9.744], [6.648, 5.346, 10.112], [3.351, 7.867, 7.554], [0.69, 3.065, 5.827], [9.98, 10.101, 7.33], [4.397, 5.188, 6.069], [5.228, 1.612, 9.88], [5.791, 8.936, 9.006], [5.487, 5.503, 12.433], [5.934, 4.643, 5.866], [2.359, 10.478, 5.803], [3.961, 5.355, 7.638], [3.424, 9.337, 5.381], [2.252, 0.192, 7.436], [2.692, 1.472, 5.209], [4.458, 0.77, 8.644], [8.807, 7.499, 6.528], [10.143, 7.243, 7.391], [4.354, 6.725, 5.454], [8.152, 6.195, 12.093], [8.098, 3.138, 10.156], [5.679, 3.024, 9.216], [9.003, 0.622, 8.111], [7.481, 0.161, 7.682], [4.355, 7.237, 14.143], [3.99, 4.938, 23.383], [5.14, 3.186, 23.808], [8.199, 8.476, 19.744], [5.605, 3.109, 18.304], [0.533, 6.546, 18.153], [0.5, 10.344, 18.313], [10.39, 3.196, 23.812], [5.767, 10.129, 16.365], [4.116, 6.65, 19.929], [9.674, 1.554, 18.055], [2.698, 3.194, 23.758], [10.122, 9.7, 16.649], [5.461, 4.938, 21.994], [7.048, 1.281, 18.135], [9.444, 3.2, 19.99], [5.46, 8.439, 21.991], [10.387, 10.195, 23.807], [5.569, 10.147, 18.437], [7.945, 10.194, 23.757], [7.987, 8.443, 21.8], [5.461, 1.441, 21.989], [4.15, 3.166, 19.877], [2.695, 10.191, 23.754], [1.609, 10.219, 20.12], [7.078, 4.832, 18.1], [2.739, 1.446, 21.799], [1.702, 1.512, 18.152], [2.738, 8.445, 21.795], [1.616, 3.19, 20.164], [5.137, 10.19, 23.804], [5.135, 6.688, 23.806], [5.768, 2.843, 16.26], [5.61, 6.573, 18.363], [1.326, 10.196, 22.281], [3.07, 1.407, 19.697], [7.988, 4.942, 21.802], [10.386, 6.692, 23.808], [4.1, 10.113, 19.91], [7.943, 6.696, 23.757], [7.275, 8.83, 18.072], [6.579, 3.19, 22.282], [8.286, 1.437, 19.683], [1.329, 3.196, 22.283], [8.0, 0.943, 14.77], [6.897, 6.687, 20.044], [7.99, 1.445, 21.801], [6.867, 10.208, 20.191], [7.947, 3.194, 23.759], [3.066, 4.918, 19.686], [3.988, 8.439, 23.38], [9.238, 8.443, 23.385], [8.306, 4.895, 19.658], [6.575, 6.69, 22.283], [9.241, 4.942, 23.386], [2.694, 6.695, 23.75], [3.993, 1.44, 23.383], [1.581, 6.632, 20.088], [0.403, 3.164, 18.558], [6.576, 10.191, 22.282], [0.21, 8.445, 21.995], [6.438, 6.785, 16.528], [6.903, 3.159, 20.046], [4.525, 8.335, 18.133], [1.698, 4.852, 18.127], [9.242, 1.445, 23.386], [2.989, 8.37, 19.666], [0.211, 1.449, 21.995], [2.739, 4.94, 21.797], [1.324, 6.694, 22.279], [9.666, 4.745, 17.961], [4.472, 1.385, 18.168], [0.209, 4.944, 21.993], [1.7, 9.255, 13.637], [10.263, 6.827, 16.278], [5.801, 8.327, 15.155], [5.967, 2.562, 13.695], [8.081, 10.416, 16.527], [2.981, 0.996, 14.582], [7.722, 10.034, 13.097], [9.375, 6.844, 19.314], [1.86, 9.098, 11.407], [5.759, 9.899, 13.649], [9.305, 2.472, 13.944], [4.519, 4.901, 18.127], [5.026, 4.801, 14.804], [8.091, 8.682, 14.84], [1.513, 8.414, 18.18], [5.051, 1.034, 14.816], [6.583, 0.954, 10.52], [10.372, 8.514, 14.787], [8.281, 5.695, 16.326], [9.43, 10.077, 19.607]]}, "structure_after_r2SCAN": {"cell_angstrom": [10.5, 10.5, 29.0], "elements": "O O O O O Si Si Si Si O Si Si O O O O O O O O Si Si O O Si Si O O O O Si O O Si Si O O Si O O Si Si Si Si O Si O O O O O O Si Si O O O Si O O O O O Si O O O O O Si O O Hf O Hf Hf Hf Hf O O O O O O O O O O O Hf O O O O O O O O O O O O O O Hf Hf Hf O O O O O Hf Hf Hf O O O O O Hf Hf Hf Hf Hf Hf O Hf O Hf Hf O O O O O Hf Hf O O Hf O O O O O Tm O Tm O Y O Tm O Y O O O O Tm O Y Y O", "tags": "01101001111001001110010101100011110000111111101110000111000000000011100122111121112121122122212112121221121221212121121212212222112211112122211211111111111111111111", "positions_angstrom": [[1.5, 6.109, 8.523], [8.741, 1.145, 12.074], [0.924, 8.466, 9.549], [9.453, 1.032, 5.196], [0.522, 5.758, 12.209], [4.208, 8.184, 6.201], [9.647, 2.476, 5.991], [1.442, 4.488, 12.827], [9.736, 6.618, 11.582], [3.886, 9.156, 10.89], [7.033, 3.912, 9.334], [3.072, 6.487, 8.39], [7.533, 4.379, 7.893], [0.731, 0.979, 14.447], [8.498, 3.562, 5.578], [2.8, 2.696, 7.515], [2.076, 1.444, 9.756], [2.11, 0.775, 12.201], [6.13, 7.594, 11.096], [9.347, 2.106, 7.554], [7.524, 4.675, 6.306], [2.015, 0.244, 13.86], [7.769, 8.031, 7.635], [1.857, 3.366, 11.668], [6.704, 9.218, 7.665], [0.301, 7.167, 8.868], [9.994, 8.108, 12.194], [3.265, 4.152, 5.431], [8.193, 6.123, 5.922], [9.105, 8.671, 5.395], [2.578, 1.997, 11.217], [7.908, 3.638, 14.661], [9.09, 0.582, 9.7], [4.465, 5.401, 13.781], [9.963, 10.041, 5.708], [0.976, 9.902, 5.188], [5.645, 8.907, 6.48], [2.952, 1.328, 8.38], [4.189, 2.031, 11.033], [2.9, 5.079, 13.302], [6.635, 6.114, 11.495], [4.906, 8.168, 10.141], [8.103, 1.474, 10.651], [6.332, 3.096, 14.654], [0.444, 3.865, 13.909], [2.338, 2.895, 5.959], [9.77, 6.495, 9.966], [3.935, 6.86, 9.748], [6.668, 5.212, 10.175], [3.351, 7.867, 7.554], [0.69, 3.065, 5.827], [9.98, 10.101, 7.33], [4.397, 5.188, 6.069], [5.25, 1.602, 9.858], [5.793, 8.934, 9.0], [5.587, 5.506, 12.557], [5.934, 4.643, 5.866], [2.359, 10.478, 5.803], [3.961, 5.355, 7.638], [3.424, 9.337, 5.381], [2.252, 0.192, 7.436], [2.692, 1.472, 5.209], [4.458, 0.77, 8.644], [8.807, 7.499, 6.528], [10.143, 7.243, 7.391], [4.354, 6.725, 5.454], [8.197, 6.199, 12.072], [8.127, 3.028, 10.183], [5.741, 2.966, 9.143], [9.003, 0.622, 8.111], [7.481, 0.161, 7.682], [4.49, 6.756, 14.62], [4.632, 4.143, 23.127], [5.782, 2.392, 23.551], [8.815, 7.701, 19.474], [6.19, 2.34, 18.098], [1.126, 5.764, 17.909], [1.128, 9.554, 18.035], [11.032, 2.402, 23.555], [6.352, 9.491, 16.195], [4.719, 5.88, 19.68], [10.259, 0.756, 17.799], [3.34, 2.4, 23.502], [10.787, 9.027, 16.318], [6.102, 4.143, 21.738], [7.637, 0.587, 17.922], [10.078, 2.417, 19.726], [6.101, 7.645, 21.735], [11.028, 9.401, 23.55], [6.189, 9.387, 18.228], [8.586, 9.399, 23.501], [8.628, 7.649, 21.544], [6.103, 0.646, 21.732], [4.761, 2.394, 19.653], [3.337, 9.397, 23.498], [2.234, 9.428, 19.86], [7.663, 4.057, 17.869], [3.381, 0.652, 21.543], [2.306, 0.72, 17.9], [3.379, 7.65, 21.538], [2.228, 2.397, 19.894], [5.779, 9.396, 23.548], [5.776, 5.894, 23.55], [6.143, 2.224, 16.047], [6.203, 5.777, 18.125], [1.967, 9.402, 22.025], [3.669, 0.625, 19.448], [8.63, 4.148, 21.546], [11.028, 5.898, 23.551], [4.716, 9.33, 19.688], [8.585, 5.902, 23.501], [7.924, 8.123, 17.802], [7.22, 2.396, 22.026], [8.916, 0.671, 19.44], [1.97, 2.402, 22.027], [8.404, 0.429, 14.63], [7.506, 5.92, 19.788], [8.632, 0.651, 21.544], [7.502, 9.429, 19.944], [8.589, 2.399, 23.502], [3.657, 4.14, 19.425], [4.629, 7.645, 23.124], [9.88, 7.648, 23.129], [8.921, 4.108, 19.404], [7.216, 5.895, 22.026], [9.883, 4.148, 23.13], [3.335, 5.9, 23.494], [4.635, 0.645, 23.126], [2.196, 5.843, 19.837], [1.016, 2.376, 18.271], [7.218, 9.397, 22.025], [0.851, 7.65, 21.739], [7.046, 6.034, 16.307], [7.537, 2.394, 19.826], [5.165, 7.576, 17.891], [2.287, 4.069, 17.87], [9.883, 0.651, 23.13], [3.605, 7.599, 19.404], [0.853, 0.654, 21.739], [3.38, 4.145, 21.541], [1.965, 5.899, 22.022], [10.252, 3.956, 17.701], [5.073, 0.609, 17.958], [0.851, 4.15, 21.737], [1.686, 9.165, 13.469], [10.78, 6.135, 16.116], [6.333, 7.692, 15.088], [6.169, 2.018, 13.491], [8.726, 9.803, 16.32], [3.423, 0.42, 14.563], [8.205, 9.519, 12.955], [9.982, 6.055, 19.082], [1.858, 9.213, 11.247], [6.253, 9.21, 13.536], [9.518, 2.131, 13.853], [5.096, 4.131, 17.897], [5.109, 4.176, 14.652], [8.653, 8.157, 14.726], [2.112, 7.629, 17.932], [5.516, 0.383, 14.673], [6.57, 0.901, 10.502], [10.815, 7.753, 14.584], [8.867, 4.946, 16.09], [10.063, 9.279, 19.332]]}, "notes_on_the_results": {"known_limit": "Where our DFT code holds a lanthanide's 4f shell in the core, it uses pslibrary's PAW files with an added f projector. That projector was set by agreement with VASP, so a repeat in VASP isn't wholly independent. "}, "run_times": ["melt and quench of 2 cells with the learned potential PET-MAD, 64 runs (164 atoms): 2,358 to 5,002 s each on 4 vCPUs (AMD EPYC, Intel Xeon).", "r²SCAN relaxation in our DFT code, 128 runs (164 atoms): 153 to 1,364 s each on 16 vCPUs (AMD EPYC, Intel Xeon).", "HSE06 single point in our DFT code, 4 runs (164 atoms): 832 to 1,126 s each on 16 vCPUs (AMD EPYC, Intel Xeon)."]}